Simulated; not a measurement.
{"formula": "BiPtO3", "space_group": "P2_1/m", "property": "elastic stiffness", "method": {"name": "r²SCAN, from the stresses under strains of about 1% with the atoms relaxed, at 0 K", "program": "dft", "known_error": "In our tests of r²SCAN on semiconductors and insulators without moments, the bulk modulus was typically 6% from the measured one (167 crystals), and the shear modulus 4%, mostly too high (57)."}, "notes": ["The constants are the independent ones, in Voigt's notation, with x along a and y in the plane of a and b.", "The first three moduli are a polycrystal's, as Hill's means of Reuss's and Voigt's bounds, and they give the sound speeds and the Debye temperature. The hydrostatic bulk modulus is a single crystal's, in the limit of zero pressure. The minimum conductivity is Cahill's estimate of what vibrations alone would carry in the same solid fully disordered, at high temperature, and isn't the crystal's.", "An elastically stable crystal can still have unstable vibrations.", "The values leave out spin–orbit coupling.", "The remaining notes are on the crystal's structure and ground state.", "With spin–orbit coupling a gap in r²SCAN is usually too narrow, so it needn't be nearer the real one than the gap without."], "caution": "The crystal's structure or ground state is in some doubt; see the notes after the results.", "values": {"bulk_modulus_GPa": 151, "shear_modulus_GPa": 59.5, "young_modulus_GPa": 158, "poisson_ratio": 0.33, "elastically_stable": true, "elastic_constants_GPa": {"C11": 197, "C12": 97.5, "C13": 119, "C22": 286, "C23": 90.7, "C33": 285, "C44": 63.5, "C55": 50.4, "C66": 47.0, "C15": 6.9, "C25": -0.4, "C35": 29.3, "C46": -10.2}, "density_g_per_cm3": 11.4, "hydrostatic_bulk_modulus_GPa": 148, "bulk_modulus_bounds_GPa": [148, 154], "shear_modulus_bounds_GPa": [56.1, 62.8], "universal_anisotropy_index": 0.64, "bulk_over_shear_modulus": 2.53, "young_moduli_along_x_y_z_GPa": [132, 232, 195], "linear_compressibilities_along_x_y_z_per_TPa": [3.16, 1.87, 1.74], "longitudinal_sound_speed_km_per_s": 4.49, "transverse_sound_speed_km_per_s": 2.28, "mean_sound_speed_km_per_s": 2.56, "debye_temperature_K": 323, "minimum_lattice_thermal_conductivity_W_per_m_K": 0.9}, "structure": {"cell": {"a": 5.922, "b": 7.304, "c": 6.408, "beta": 108.08}, "sites": [["Bi", "2e", 0.0017, 0.25, 0.4548], ["Bi", "2e", 0.4599, 0.25, 0.952], ["Pt", "2a", 0, 0, 0], ["Pt", "2d", 0.5, 0, 0.5], ["O", "2e", 0.6464, 0.25, 0.4769], ["O", "2e", 0.8917, 0.25, 0.0499], ["O", "4f", 0.1196, 0.0503, 0.7427], ["O", "4f", 0.351, 0.0279, 0.1711]], "relaxed_in": "r²SCAN", "starting_structure": "a calculated one from the Alexandria database"}, "ground_state": {"method": "r²SCAN", "program": "dft", "energy_above_hull_meV_per_atom": 54, "magnetic_order": "none"}, "notes_on_the_results": {"notes": ["The remaining notes are on the crystal's structure and ground state.", "In our tests on compounds of Rh, Ir, Pd, Pt or Au with oxygen or a halogen, so narrow a gap in r²SCAN was typically 45 to 65% narrower than HSE06's, which may itself be too wide."]}, "run_times": {"this_property": ["r²SCAN relaxation in a fixed cell for the elastic constants, 9 runs (20 atoms, 72 k-points): from 9 s (2 steps) to 31 s (6 steps) on 16 vCPUs (AMD EPYC), summing to 3.4 min."]}}